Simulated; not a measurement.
{"material": "amorphous Al₀.₉P₀.₁O₁.₆ on Ge", "family": "amorphous insulators on silicon, germanium and other cubic channels", "design": {"channel": "Ge", "host": "Al", "guest": "P", "share": 0.1, "nitrogen": 0}, "what": "one cell of amorphous Al₀.₉P₀.₁O₁.₆", "formula": "Al43O77P5", "method": "Quenched from the melt with the learned potential PET-MAD, which also gave the vibrations, and relaxed with its cell in r²SCAN (our DFT code). The gap with vibrations is from one snapshot, so its difference from the gap at rest is noisy. A gap is at Γ. It passes over one filled level for every 20 anions, and up to as many empty ones that are spread over fewer than ten atoms. Our DFT code is version 0.2.0, and VASP is version 6.6.1, in our patched build r10. PET-MAD gives forces in two ways, as the gradient of its energy and by a quicker direct prediction, which needn't agree with it. This cell was quenched with the gradient, and the glasses in the method's own check against measurements with the direct forces. The optical permittivity is from r²SCAN in VASP.", "check_against_measurements": {"summary": "This method failed its check, against internal photoemission from one group on 12 channels and photoemission from seven groups on silicon. Between channels, a change in the insulator's conduction edge over the channel's valence edge was 0.68 eV off (root mean square), where 0.5 was allowed and predicting no change gives 0.70. A change of insulator was 0.69 eV off for electrons, against 0.64, and 0.87 for holes, against 0.92. Without silica, both were about twice as far off as predicting no change. Against internal photoemission, the conduction edges of insulators other than silica lay 0.5 eV too low on silicon, on average, and 0.5 eV too high on germanium. Barriers for holes were 0.7 eV too high on average, and Al₂O₃'s and HfO₂'s on silicon 0.9 to 2.3 eV too high. Nine of the alloy channels weren't compared, SiGe among them. The channel's gap, which the barrier for electrons subtracts, is unchecked, as are the density, the permittivity and the bonds.", "properties": {}}, "caveats": ["By our own rule, a cell is partly crystallised if its cations' strongest Bragg peak is over half a perfect crystal's. Glassy ones have 0.15 to 0.4 of it, and some lie between.", "The hybrid's gaps of these glasses can miss those of real films by about 2 eV either way. Silica's is 9.9 eV against a measured 8.9 (Afanas'ev and Stesmans, 2000)."], "quench_ps": 13.8, "partly_crystallised": false, "density_g_cm3": 2.733, "optical_permittivity_zz": 2.496, "gap_ev": {"r2scan": 4.556, "hse06": 5.647, "dielectric_dependent_pbe0": 7.918, "dielectric_dependent_pbe0_with_vibrations": 7.785}, "cations": {"Al": {"anions_around": 4.442, "median_bond_angstrom": 1.803}, "P": {"anions_around": 4.0, "median_bond_angstrom": 1.523}}, "largest_force_left_ev_angstrom": 0.05, "structure_from_learned_potential": {"lattice_angstrom": [[11.58, 0.0, 0.0], [0.0, 11.58, 0.0], [0.0, 0.0, 11.58]], "sites_fractional": [["O", 0.2321, 0.2877, 0.3155], ["O", 0.2792, 0.1958, 0.8569], ["O", 0.8541, 0.7729, 0.2064], ["O", 0.2824, 0.4507, 0.7259], ["Al", 0.519, 0.0842, 0.5477], ["P", 0.4722, 0.0945, 0.3107], ["Al", 0.6966, 0.8425, 0.4919], ["Al", 0.989, 0.9113, 0.0093], ["O", 0.5539, 0.7904, 0.5279], ["O", 0.1174, 0.4371, 0.4099], ["Al", 0.8479, 0.016, 0.826], ["P", 0.4958, 0.0675, 0.9668], ["P", 0.497, 0.6791, 0.4873], ["O", 0.4158, 0.5843, 0.878], ["O", 0.363, 0.4285, 0.4825], ["O", 0.0735, 0.3021, 0.7475], ["O", 0.3812, 0.6641, 0.5482], ["Al", 0.0783, 0.6166, 0.7011], ["Al", 0.0374, 0.0348, 0.501], ["Al", 0.0419, 0.5404, 0.4864], ["O", 0.0468, 0.5616, 0.85], ["Al", 0.9468, 0.6754, 0.135], ["Al", 0.8459, 0.2807, 0.888], ["Al", 0.0578, 0.0471, 0.2367], ["O", 0.2773, 0.9878, 0.7797], ["Al", 0.6105, 0.5194, 0.6574], ["Al", 0.3526, 0.686, 0.2738], ["Al", 0.7184, 0.9597, 0.0736], ["O", 0.637, 0.6424, 0.1751], ["O", 0.9791, 0.9929, 0.3567], ["O", 0.6004, 0.9883, 0.9764], ["O", 0.9322, 0.9144, 0.7584], ["O", 0.4156, 0.9776, 0.3408], ["Al", 0.6333, 0.1655, 0.7747], ["O", 0.0502, 0.1939, 0.204], ["O", 0.269, 0.7854, 0.3686], ["O", 0.968, 0.7213, 0.6927], ["O", 0.4975, 0.1091, 0.832], ["Al", 0.7029, 0.5077, 0.1712], ["P", 0.5007, 0.6779, 0.843], ["O", 0.7559, 0.9051, 0.357], ["O", 0.2092, 0.0329, 0.2422], ["O", 0.4799, 0.676, 0.3571], ["Al", 0.235, 0.9923, 0.6184], ["Al", 0.0314, 0.4092, 0.8599], ["Al", 0.5421, 0.7391, 0.0976], ["Al", 0.2238, 0.3094, 0.7576], ["O", 0.0399, 0.1879, 0.438], ["Al", 0.8857, 0.4747, 0.294], ["O", 0.2102, 0.5905, 0.011], ["O", 0.2142, 0.8251, 0.9144], ["O", 0.86, 0.5429, 0.1558], ["O", 0.4863, 0.1623, 0.4225], ["O", 0.1952, 0.3931, 0.9097], ["O", 0.8749, 0.4048, 0.8073], ["O", 0.9209, 0.3356, 0.3371], ["O", 0.6411, 0.9905, 0.521], ["O", 0.5251, 0.4047, 0.6821], ["Al", 0.2293, 0.9792, 0.9252], ["O", 0.4032, 0.7423, 0.1475], ["Al", 0.2684, 0.4278, 0.3726], ["Al", 0.8941, 0.2342, 0.4539], ["Al", 0.3048, 0.2957, 0.9674], ["O", 0.8995, 0.0857, 0.5844], ["O", 0.5899, 0.0714, 0.2575], ["O", 0.4042, 0.162, 0.2226], ["O", 0.6419, 0.8494, 0.1482], ["Al", 0.0758, 0.3018, 0.3327], ["O", 0.73, 0.4777, 0.3219], ["O", 0.9071, 0.5612, 0.4192], ["O", 0.8392, 0.9572, 0.97], ["O", 0.9052, 0.1581, 0.8167], ["O", 0.392, 0.0421, 0.6152], ["O", 0.5787, 0.5759, 0.5157], ["Al", 0.2737, 0.5311, 0.863], ["O", 0.0035, 0.5013, 0.6288], ["O", 0.7966, 0.0266, 0.1891], ["O", 0.566, 0.7205, 0.95], ["Al", 0.2566, 0.1797, 0.2151], ["Al", 0.2855, 0.806, 0.7756], ["O", 0.4347, 0.7802, 0.7896], ["O", 0.3311, 0.2499, 0.6608], ["Al", 0.1677, 0.5465, 0.1558], ["O", 0.6587, 0.3999, 0.082], ["O", 0.891, 0.2943, 0.5954], ["O", 0.0903, 0.0125, 0.9642], ["O", 0.7204, 0.708, 0.4036], ["O", 0.9985, 0.7529, 0.0028], ["Al", 0.888, 0.9121, 0.2628], ["Al", 0.0755, 0.2914, 0.0883], ["O", 0.3777, 0.0146, 0.9889], ["Al", 0.9908, 0.1836, 0.6817], ["Al", 0.3608, 0.1224, 0.7472], ["Al", 0.7437, 0.5649, 0.4509], ["Al", 0.7448, 0.0891, 0.5827], ["O", 0.6137, 0.1797, 0.6259], ["O", 0.1092, 0.0869, 0.642], ["O", 0.2833, 0.5457, 0.2648], ["Al", 0.2687, 0.9403, 0.3512], ["Al", 0.3883, 0.3911, 0.6235], ["O", 0.7667, 0.1545, 0.426], ["O", 0.0095, 0.8844, 0.5562], ["Al", 0.5732, 0.3175, 0.9955], ["O", 0.2234, 0.2376, 0.0788], ["O", 0.0716, 0.6472, 0.2067], ["O", 0.9723, 0.3163, 0.9781], ["O", 0.4348, 0.3634, 0.9628], ["O", 0.524, 0.1741, 0.036], ["Al", 0.8748, 0.4301, 0.6579], ["Al", 0.1248, 0.6909, 0.9308], ["O", 0.5913, 0.632, 0.7573], ["O", 0.0907, 0.4145, 0.1724], ["O", 0.2465, 0.8379, 0.6299], ["Al", 0.7225, 0.0536, 0.323], ["O", 0.6884, 0.2583, 0.8865], ["O", 0.725, 0.048, 0.7458], ["Al", 0.249, 0.7366, 0.5178], ["Al", 0.7099, 0.7567, 0.2574], ["P", 0.9287, 0.8385, 0.6483], ["O", 0.2094, 0.6635, 0.7832], ["O", 0.1363, 0.6432, 0.5465], ["O", 0.0008, 0.9331, 0.1572], ["O", 0.8036, 0.8312, 0.6021], ["O", 0.1935, 0.9917, 0.4691], ["O", 0.7548, 0.5043, 0.5997]]}, "structure_after_r2scan": {"lattice_angstrom": [[11.448, -0.144, 0.005], [-0.144, 11.696, 0.099], [0.005, 0.099, 11.559]], "sites_fractional": [["O", 0.2334, 0.2923, 0.3151], ["O", 0.2808, 0.1989, 0.8572], ["O", 0.8551, 0.7703, 0.2111], ["O", 0.2842, 0.4523, 0.7231], ["Al", 0.5218, 0.084, 0.5478], ["P", 0.4762, 0.0987, 0.3099], ["Al", 0.6958, 0.8425, 0.4931], ["Al", 0.9889, 0.9067, 0.0111], ["O", 0.552, 0.7893, 0.5282], ["O", 0.1183, 0.4386, 0.4105], ["Al", 0.8489, 0.0114, 0.8271], ["P", 0.4941, 0.067, 0.9676], ["P", 0.4943, 0.6788, 0.4878], ["O", 0.4144, 0.5875, 0.8791], ["O", 0.3679, 0.4307, 0.4809], ["O", 0.0737, 0.3018, 0.7454], ["O", 0.3758, 0.6637, 0.5472], ["Al", 0.0753, 0.6179, 0.6993], ["Al", 0.0377, 0.0376, 0.5003], ["Al", 0.0428, 0.5401, 0.4851], ["O", 0.0458, 0.5589, 0.8485], ["Al", 0.9469, 0.6751, 0.1389], ["Al", 0.8479, 0.2745, 0.8881], ["Al", 0.0558, 0.0499, 0.2338], ["O", 0.2769, 0.9885, 0.7796], ["Al", 0.6106, 0.522, 0.6609], ["Al", 0.3502, 0.69, 0.2734], ["Al", 0.7186, 0.9574, 0.074], ["O", 0.6342, 0.6393, 0.1747], ["O", 0.9781, 0.995, 0.3565], ["O", 0.6001, 0.9915, 0.9796], ["O", 0.9321, 0.9112, 0.7607], ["O", 0.4152, 0.9828, 0.3403], ["Al", 0.6361, 0.1589, 0.7762], ["O", 0.046, 0.1956, 0.2033], ["O", 0.2686, 0.7897, 0.3669], ["O", 0.9664, 0.7213, 0.6939], ["O", 0.4961, 0.1073, 0.8321], ["Al", 0.6989, 0.5062, 0.1722], ["P", 0.5019, 0.6809, 0.8423], ["O", 0.7535, 0.9047, 0.3574], ["O", 0.2087, 0.0396, 0.2419], ["O", 0.4786, 0.6782, 0.357], ["Al", 0.2351, 0.9936, 0.6173], ["Al", 0.0316, 0.4075, 0.8567], ["Al", 0.5418, 0.7367, 0.0963], ["Al", 0.2254, 0.311, 0.7572], ["O", 0.04, 0.1909, 0.4374], ["Al", 0.8812, 0.4739, 0.2963], ["O", 0.2075, 0.5886, 0.0094], ["O", 0.2134, 0.8219, 0.9121], ["O", 0.8582, 0.5435, 0.1584], ["O", 0.4954, 0.1631, 0.4216], ["O", 0.1962, 0.3929, 0.9076], ["O", 0.874, 0.3985, 0.8051], ["O", 0.9186, 0.3368, 0.3369], ["O", 0.6402, 0.9883, 0.524], ["O", 0.5267, 0.4046, 0.6858], ["Al", 0.2293, 0.9738, 0.9247], ["O", 0.4015, 0.7433, 0.145], ["Al", 0.2705, 0.4302, 0.3728], ["Al", 0.8938, 0.2342, 0.4535], ["Al", 0.3074, 0.2975, 0.9667], ["O", 0.9013, 0.0847, 0.5864], ["O", 0.5927, 0.0739, 0.254], ["O", 0.4083, 0.1698, 0.2248], ["O", 0.6424, 0.8456, 0.1491], ["Al", 0.0751, 0.3054, 0.3296], ["O", 0.7245, 0.4777, 0.3245], ["O", 0.9062, 0.5598, 0.4188], ["O", 0.839, 0.9513, 0.9711], ["O", 0.9064, 0.1542, 0.8175], ["O", 0.3908, 0.0484, 0.6145], ["O", 0.5748, 0.5773, 0.5189], ["Al", 0.2714, 0.5324, 0.8588], ["O", 0.0027, 0.5007, 0.6283], ["O", 0.7993, 0.0244, 0.1873], ["O", 0.5692, 0.7229, 0.9486], ["Al", 0.2596, 0.1855, 0.2173], ["Al", 0.2866, 0.8066, 0.7741], ["O", 0.4372, 0.7821, 0.7876], ["O", 0.3304, 0.2529, 0.6594], ["Al", 0.1677, 0.5464, 0.1554], ["O", 0.6609, 0.3966, 0.084], ["O", 0.8879, 0.2924, 0.5941], ["O", 0.0907, 0.008, 0.9625], ["O", 0.7206, 0.7072, 0.4062], ["O", 0.9974, 0.7503, 0.0045], ["Al", 0.8879, 0.9098, 0.2648], ["Al", 0.0762, 0.2933, 0.088], ["O", 0.3753, 0.0107, 0.991], ["Al", 0.993, 0.1819, 0.6812], ["Al", 0.3584, 0.1259, 0.7462], ["Al", 0.7417, 0.5646, 0.4519], ["Al", 0.7463, 0.0858, 0.5844], ["O", 0.619, 0.1776, 0.627], ["O", 0.1124, 0.0887, 0.641], ["O", 0.2839, 0.5483, 0.2646], ["Al", 0.2667, 0.944, 0.3492], ["Al", 0.3903, 0.3925, 0.6223], ["O", 0.7682, 0.1501, 0.4252], ["O", 0.0098, 0.8868, 0.5581], ["Al", 0.5758, 0.3151, 0.9953], ["O", 0.2247, 0.2417, 0.0804], ["O", 0.0739, 0.6458, 0.2077], ["O", 0.973, 0.3142, 0.9771], ["O", 0.4395, 0.3654, 0.9627], ["O", 0.5196, 0.1736, 0.035], ["Al", 0.8725, 0.4258, 0.6558], ["Al", 0.1226, 0.6884, 0.9299], ["O", 0.5921, 0.6349, 0.7571], ["O", 0.0909, 0.4134, 0.1736], ["O", 0.249, 0.8405, 0.6284], ["Al", 0.7255, 0.0523, 0.3207], ["O", 0.6899, 0.2513, 0.8885], ["O", 0.7243, 0.0421, 0.748], ["Al", 0.2477, 0.7414, 0.5169], ["Al", 0.7079, 0.7523, 0.2589], ["P", 0.928, 0.8381, 0.6504], ["O", 0.2093, 0.6642, 0.78], ["O", 0.1324, 0.6476, 0.5443], ["O", 0.0025, 0.9314, 0.1586], ["O", 0.8017, 0.83, 0.6046], ["O", 0.1932, 0.9931, 0.4679], ["O", 0.754, 0.5044, 0.6005]]}, "run_times": ["r²SCAN and HSE06 on the channel's crystal in our DFT code (8 atoms): 44 s on 16 vCPUs (Intel Xeon).", "melt and quench of the insulator on the channel with PET-MAD, 10 runs (255 atoms): 787 to 2,068 s each on 16 vCPUs (AMD EPYC, Intel Xeon).", "r²SCAN relaxation of the stack in our DFT code, 10 runs (255 atoms): 232 to 495 s each on 16 vCPUs (AMD EPYC, Intel Xeon).", "melt, quench and vibrations of the glass with PET-MAD, on its energy's gradient, 6 runs (125 atoms): 3,792 to 4,442 s each on 4 vCPUs (AMD EPYC).", "r²SCAN relaxation of the glass in our DFT code, 6 runs (125 atoms): 90 to 235 s each on 16 vCPUs (AMD EPYC, Intel Xeon).", "levels of the glass in our DFT code, once with HSE06 and twice with dielectric-dependent PBE0, 6 runs (125 atoms): 140 to 369 s each on 16 vCPUs (AMD EPYC, Intel Xeon)."]}